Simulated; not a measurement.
{"formula": "Mn14FeCo", "space_group": "P4/mmm", "property": "magnetic moments under pressure", "method": {"name": "r²SCAN, from cells of slightly less and more volume with the shape and atoms relaxed, at 0 K", "program": "dft", "known_error": "In our tests of r²SCAN on three strongly magnetic metals, the net moment's fall with pressure was within 12% of the measured one in two of them, but three times too small in YFe₂, and in 29 crystals whose d ln m/d ln V was 1 or more, another meta-GGA found no magnetic order in half, and typically differed by a factor of two in the rest."}, "notes": ["r²SCAN can give V, Cr or Mn moments that are too large, or that the real metal lacks, and may then make it far too soft. In one test, on ten metals in which a third or more of the atoms were of those elements and had at least 1 μB, three bulk moduli were 24 to 43% below the measured ones, and the rest within 18%.", "The remaining notes are on the crystal's structure and ground state.", "r²SCAN puts the magnetic metals Cr, Fe and Co too low in energy beside many of their compounds, so one that has been made can seem unstable, most of all where that element is among its competing phases.", "A non-collinear magnetic order, of which none was calculated, may be lower.", "r²SCAN can give a metal moments that are too large, or that the real one lacks, and can choose the wrong order.", "r²SCAN's large moments on Mn made several metals' volumes over 5% too large in our tests."], "caution": "Some of these results are doubtful; see the notes after them.", "structure": {"cell": {"a": 5.495, "c": 7.287}, "sites": [["Mn", "1a", 0, 0, 0], ["Mn", "1c", 0.5, 0.5, 0], ["Mn", "2e", 0, 0.5, 0.5], ["Mn", "2f", 0, 0.5, 0], ["Mn", "8r", 0.2505, 0.2505, 0.259], ["Fe", "1b", 0, 0, 0.5], ["Co", "1d", 0.5, 0.5, 0.5]], "relaxed_in": "r²SCAN", "starting_structure": "a calculated one from the Alexandria database"}, "values": {"log_moment_slope_with_log_volume": 0.79, "hydrostatic_bulk_modulus_GPa": 75.0}, "ground_state": {"method": "r²SCAN", "program": "dft", "energy_above_hull_meV_per_atom": 59, "magnetic_order": "ferrimagnetic"}, "notes_on_the_results": {"notes": ["With 2% less and more volume (steps of 0.02 in ln V), and the shape and atoms relaxed, in the same magnetic order, the pressure changes by +1.64 and −1.36 GPa, which is a bulk modulus of 75.0 GPa. Each 1% of volume changes a by 0.38% and c by 0.24%.", "The integral of the spin density's size, which is 3.59 μB per atom, changes by −1.56% when squeezed and by +1.59% when stretched, so d ln m/d ln V is 0.79. The net moment changes by −0.211 and +0.282 μB per formula unit.", "Its elastic constants give a hydrostatic bulk modulus of 71.1 GPa instead, so the modulus and any slopes are rough.", "The remaining notes are on the crystal's structure and ground state.", "The crystal's relaxation began in space group Cmmm with 16 atoms in the primitive cell, and ended within 0.03 Å of the higher symmetry of space group P4/mmm.", "Another structure of this formula, one from Alexandria in space group Cmmm, lies 17 meV per atom below the crystal."]}, "run_times": {"this_property": ["r²SCAN relaxation in a fixed cell, 8 runs (16 atoms, 392 k-points, spin-polarised): from 31 s (1 step) to 66 s (3 steps) on 16 vCPUs (AMD EPYC), summing to 6.2 min."]}}